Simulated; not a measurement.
{"formula": "Ba2CdZnO2Te2", "space_group": "P3m1", "property": "spin–orbit splittings at the band edges", "method": {"name": "r²SCAN with spin–orbit coupling", "program": "dft", "known_error": "In our tests on 11 semiconductors with no atom heavier than tellurium, r²SCAN's split-off energies were typically 5% under the measured ones (in Carrier and Wei, arXiv:cond-mat/0403409), while its gaps are usually too narrow, and its spin splittings have had only one test against measurement (Sakano et al., arXiv:1205.3005)."}, "notes": ["The bands, and so the gap, were made self-consistent with spin–orbit coupling, with no atom moved.", "Coordinates of k are in the reciprocal axes of the conventional cell.", "The remaining notes are on the crystal's structure and ground state.", "The gap of an oxide of Zn, Cd, In or tetravalent Sn in r²SCAN+rVV10 is often half the real one.", "With spin–orbit coupling a gap in r²SCAN+rVV10 is usually too narrow, so it needn't be nearer the real one than the gap without."], "values": {"r²SCAN_gap_without_the_coupling_eV": 2.27, "r²SCAN_gap_with_the_coupling_eV": 2.02, "valence_top_at": "Γ", "conduction_bottom_at": "near k = (0.01, 0, 0)", "valence_spin_splitting_meV": 0, "valence_spin_splitting_coefficient_α_eV_Å": "under 0.05", "conduction_spin_splitting_meV": 6, "conduction_spin_splitting_coefficient_α_eV_Å": 0.36}, "structure": {"cell": {"a": 4.364, "c": 12.924}, "sites": [["Ba", "1a", 0, 0, 0], ["Ba", "1b", "1/3", "2/3", 0.4855], ["Cd", "1c", "2/3", "1/3", 0.6978], ["Zn", "1c", "2/3", "1/3", 0.1976], ["O", "1c", "2/3", "1/3", 0.0516], ["O", "1c", "2/3", "1/3", 0.5338], ["Te", "1a", 0, 0, 0.2763], ["Te", "1b", "1/3", "2/3", 0.792]], "relaxed_in": "r²SCAN+rVV10", "starting_structure": "a calculated one from the Open Quantum Materials Database"}, "ground_state": {"method": "r²SCAN+rVV10", "program": "dft", "energy_above_hull_meV_per_atom": 21, "magnetic_order": "none"}, "notes_on_the_results": {"notes": ["Without the coupling, neither edge is a threefold level that lies clear of the other bands, so no split-off energy is given.", "Spins at the valence edge: the band's two branches lie within 1 meV of each other. Near Γ they have no splitting that is linear in k, or one with a coefficient under 0.05 eV Å.", "Spins at the conduction edge: the band's two branches lie 6.3 meV apart. The edge lies 0.009 Å⁻¹ from Γ, where time reversal makes them meet, and 1.4 meV lower than the band there. Near Γ they part by 2αk, with a linear coefficient α of 0.36 eV Å across [0 0 1] and next to nothing along it. The spins circle round the point at right angles to k, in Rashba's pattern. Their component along any one axis makes up at most 50% of their squared length, with each direction of k weighted by its splitting squared. Rashba's pattern makes up 100% of the spins' squared length, with the same weights."]}, "run_times": {"this_property": ["r²SCAN single point, 2 runs (8 atoms): 10 s (54 k-points) and 13 s (225 k-points) on 4 vCPUs.", "r²SCAN single point with band energies, 2 runs (8 atoms, 54 k-points): 13 s (bands at 4 k-points) and 23 s (bands at 57 k-points) on 4 vCPUs (Intel Xeon).", "r²SCAN+SOC single point with band energies (8 atoms, 54 k-points, with a search for the band edges over many further k-points): 13 s on 16 vCPUs (AMD EPYC).", "Together these used 7.4 vCPU-minutes."]}}